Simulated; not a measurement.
{"formula": "CuZnTe2", "space_group": "R3m", "property": "plasma frequency and Fermi velocity", "method": {"name": "r²SCAN+rVV10", "program": "The DFT code and BoltzTraP2 26.3.1", "known_error": "In our tests on 28 metals, its plasma frequencies missed the measured ones by 13% in the median and were mostly too high, most of all in the magnets Fe and FeSn, at 1.7 and 2.6 times the measured."}, "notes": ["BoltzTraP2 interpolated the bands from 213 irreducible k-points. The sums over the Fermi surface are at 300 K, without spin–orbit coupling. The plasma frequency is Drude's, unscreened. All electrons are taken to have one mean free path λ, which isn't calculated. Correlations that make electrons heavier are left out."], "values": {"plasma_frequency_eV": 3.86, "rms_fermi_velocity_1e5_m_per_s": 5.82, "resistivity_times_mean_free_path_1e-16_ohm_m2": 20.0, "lowest_plasma_frequency_eV": 3.57, "highest_plasma_frequency_eV": 4.0, "resistivity_times_mean_free_path_along_best_axis_1e-16_ohm_m2": 18.4, "resistivity_times_mean_free_path_along_worst_axis_1e-16_ohm_m2": 24.1}, "structure": {"cell": {"a": 4.186, "c": 20.709}, "sites": [["Cu", "3a", 0, 0, 0], ["Zn", "3a", 0, 0, 0.497], ["Te", "3a", 0, 0, 0.371], ["Te", "3a", 0, 0, 0.8767]], "relaxed_in": "r²SCAN+rVV10", "starting_structure": "a calculated one from the Alexandria database"}, "ground_state": {"method": "r²SCAN+rVV10", "program": "dft", "energy_above_hull_meV_per_atom": 44, "magnetic_order": "none"}, "notes_on_the_results": {"notes": ["The plasma frequency is 4.00 eV in the ab plane and 3.57 along c, with a root mean square of 3.86. On their own k-mesh, these sums have 0.44 states per eV and atom at the Fermi level.", "The resistivity times λ is 18.4 × 10⁻¹⁶ Ω m² in the ab plane and 24.1 along c, with a harmonic mean of 20.0."]}, "run_times": {"this_property": ["r²SCAN+rVV10 single point with band energies, 2 runs (4 atoms, 500 k-points): 16 s (bands at 98 k-points) and 20 s (bands at 213 k-points) on 4 vCPUs (AMD EPYC).", "r²SCAN+rVV10 single point with band energies (4 atoms, 500 k-points, bands at 320 k-points): 11 s on 16 vCPUs (AMD EPYC).", "BoltzTraP2, band interpolation and Boltzmann transport, 2 runs (4 atoms, 5 bands): 6 s (98 irreducible k-points) and 6 s (213 irreducible k-points) on 4 vCPUs (Intel Xeon).", "Together these used 6.1 vCPU-minutes."]}}